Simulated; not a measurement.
{"formula": "SrGdCoO4", "space_group": "I4mm", "property": "band gap", "method": {"name": "HSE06, without phonons or spin–orbit coupling", "program": "dft", "known_error": "In our tests on eight compounds of Cr, Fe, Co or Ni without moments, HSE06's gap was always wider than the measured one, by 0.5 to 2.3 eV, about as much as it lay above plain r²SCAN's."}, "notes": ["Whether the gap is direct is judged in the zone of the magnetic cell, which is twice as large as the crystal's primitive cell and folds its bands.", "If this gap lies between the filled and the empty d levels of Co, HSE06 may overstate it, since in pyrite it sets such levels over 1 eV farther apart than GW does (Zhang and Jiang, 2021, Front. Chem. 9, 747972).", "HSE06 with spin–orbit coupling isn't set up here for magnets.", "The remaining notes are on the crystal's structure and ground state.", "r²SCAN+U can choose the wrong magnetic order, or give one to a crystal that really has none."], "caution": "The crystal's structure or ground state is in some doubt; see the notes after the results.", "structure": {"cell": {"a": 3.759, "c": 12.006}, "sites": [["Sr", "2a", 0, 0, 0], ["Gd", "2a", 0, 0, 0.2801], ["Co", "2a", 0, 0, 0.6398], ["O", "2a", 0, 0, 0.4714], ["O", "2a", 0, 0, 0.8016], ["O", "4b", 0, 0.5, 0.1528]], "relaxed_in": "r²SCAN+U (U = 2.3 eV on Co)", "starting_structure": "a calculated one from the Materials Project"}, "values": {"band_gap_eV": 3.15, "gap_type": "direct", "least_direct_gap_eV": 3.15, "band_gap_with_spin_orbit_eV": null, "sizes_of_the_largest_moments_within_atomic_spheres_μB": {"Gd": 6.88}}, "ground_state": {"method": "r²SCAN+U", "program": "dft", "energy_above_hull_meV_per_atom": 18, "band_gap_eV": 2.12, "magnetic_order": "antiferromagnetic"}, "notes_on_the_results": {"notes": ["The remaining notes are on the crystal's structure and ground state.", "Learned potentials relaxed some other structures of this formula and put them higher, and DFT didn't calculate them, so one may still be lower."]}, "run_times": {"this_property": ["HSE06 single point with band energies (14 atoms, 48 k-points, bands at 7 k-points, spin-polarised): 92 s on 16 vCPUs (AMD EPYC)."]}}